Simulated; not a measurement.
{"formula": "Ba2V4Te3O18", "space_group": "C2/c", "property": "effective masses", "method": {"name": "r²SCAN without spin–orbit coupling or phonons, as the bare bands' conductivity masses, averaged over each edge's carriers at 300 K", "program": "The DFT code and BoltzTraP2 26.3.1"}, "notes": ["A carrier's mass is the harmonic mean over directions.", "The distance to the next band is the least at one k-point, among the states within 0.1 eV of the edge.", "A density-of-states mass gives the effective density of states at 300 K, and can lie under the conductivity mass where a band isn't parabolic.", "Spin–orbit coupling on its heavy atoms can change the masses markedly.", "Coordinates of k are in the reciprocal axes of the conventional cell.", "The remaining notes are on the crystal's structure and ground state.", "In our tests on thirteen oxides of pentavalent V, the gap in r²SCAN was from 13% narrower than the measured one to 30% wider, and more often wider."], "caution": "Some of these results are doubtful; see the notes after them.", "structure": {"cell": {"a": 19.897, "b": 5.672, "c": 14.824, "beta": 99.09}, "sites": [["Ba", "8f", 0.1648, 0.0761, 0.2937], ["V", "8f", 0.0169, 0.1014, 0.101], ["V", "8f", 0.2264, 0.0269, 0.0881], ["Te", "4e", 0, 0.635, 0.25], ["Te", "8f", 0.1102, 0.3965, 0.9681], ["O", "8f", 0.0264, 0.1814, 0.9822], ["O", "8f", 0.0442, 0.1438, 0.6848], ["O", "8f", 0.054, 0.2205, 0.3764], ["O", "8f", 0.0793, 0.278, 0.1483], ["O", "8f", 0.0909, 0.3157, 0.843], ["O", "8f", 0.167, 0.1209, 0.9872], ["O", "8f", 0.1962, 0.1863, 0.6443], ["O", "8f", 0.1942, 0.4258, 0.4359], ["O", "8f", 0.2371, 0.252, 0.1593]], "relaxed_in": "r²SCAN", "starting_structure": "a measured one from the Crystallography Open Database"}, "values": {"electron_mass_mₑ": 13, "electron_masses_by_direction_mₑ": {"at 17° from a": 7.1, "at 17° from the normal to the ab plane": 14, "along b": 47}, "electron_density_of_states_mass_mₑ": 9.3, "effective_density_of_conduction_states_at_300_K_per_cm3": 7.2e+20, "conduction_bottom_at": "near k = (0, 0.14, 0)", "distance_to_the_next_conduction_band_eV": 0.0, "hole_mass_mₑ": 9.5, "hole_masses_by_direction_mₑ": {"at 6° from a": 6.0, "at 6° from the normal to the ab plane": 9.9, "along b": 21}, "hole_density_of_states_mass_mₑ": 10, "effective_density_of_valence_states_at_300_K_per_cm3": 8.5e+20, "valence_top_at": "zone-boundary point k = (0.5, 0.5, 0)", "distance_to_the_next_valence_band_eV": 0.0}, "ground_state": {"method": "r²SCAN", "program": "dft", "energy_above_hull_meV_per_atom": 0, "magnetic_order": "none"}, "notes_on_the_results": {"on_the_method": {"known_error": "We have no test on bands as narrow as its electrons' and holes', whose masses depend strongly on the functional, and whose real carriers often hop as small polarons."}}, "run_times": {"this_property": ["r²SCAN single point with band energies, 6 runs (54 atoms, 15 k-points): from 13 s (bands at 1 k-point) to 3.8 min (bands at 320 k-points) on 16 vCPUs (AMD EPYC), summing to 11 min.", "BoltzTraP2, band interpolation and Boltzmann transport (54 atoms, 18 bands, 245 irreducible k-points): 4 s on 4 vCPUs (Intel Xeon).", "Together these used 2.8 vCPU-hours."]}}